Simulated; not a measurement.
{"step": "HCl* + O* → OH* + Cl*", "face": "Ni₂Al₃(10-11)", "about": "Part of a network of reactions for the thermal atomic layer deposition of Ni2Al3 on itself. The slab was cut from the crystal at rev-vdW-DF2's lattice (a = 4.023, c = 4.895 Å), and is 8.5 Å thick, with its lowest 56% of atoms held and Al outermost. In rev-vdW-DF2 it had the lowest surface energy of 27 endings of 9 low-index faces that aren't polar, each in its smallest cell, at chemical potentials midway between those of the film's equilibria with its two neighbouring solids. In rev-vdW-DF2's tests of this slab with Cl, CO and an adatom, a finer k-mesh than the energies' moved an energy of adsorption by up to 0.01 eV (0.9%), a wider cell (where the site was the same) by 0.01 eV (0.9%), and more held layers by 0.04 eV (2.9%), where the percentages are of those energies' mean size.", "method": "Plane-wave PAW DFT in our DFT code. rev-vdW-DF2 made the structures and vibrations, from starts that learned potentials proposed, and r²SCAN+rVV10, optB88-vdW and RPBE are single points on those structures. optB88-vdW is close kin to rev-vdW-DF2, so their agreement shows little, and RPBE has no dispersion, so it binds large fragments too weakly. A star marks what is adsorbed. Each fragment is alone in its cell on a clean face, where a film that grows is crowded and rough. Energies are electronic, with no zero-point energy unless they say so. The slab is Al60Ni30, with its lowest 50 atoms held, in a cell of 1.21 nm² by 25 Å, with a dipole correction. Its k-mesh is 2×2 shifted for structures and 3×3 for energies, which are extrapolated from a Gaussian smearing of 0.2 eV. Each energy had a search for lower electronic states. rev-vdW-DF2's also tested for a magnet, and the other methods have spin only where it found one. Wavenumbers are with the slab held still, so by the reduced mass the stretch of a bond to one of its atoms is too low, by up to about half where that atom is much the lighter. Reactants and products are each at their lowest found, and apart, from runs that aren't among those timed here. Atoms count as bonded within 1.22 times the sum of their covalent radii plus 0.1 Å, and hollows of different stacking aren't told apart.", "search": "The learned potential PET-MAD began 18 scans and 40 guesses with the bonds half made, and refined the lowest, which it also tried at 24 other places. Another learned potential climbed from 32 copies of the lowest tops. DFT tried 2 of the lowest paths, and a lower one may exist. Moves between sites and conformers are taken to be faster than the step. One calculator jumped between all these structures, which is the likely cause of any warning on its trajectory's energy.", "known_errors": ["Against 15 barriers of small molecules on Ru, Rh, Ir and NiAl, derived from measurements (three are those of functionals that match molecular beams, one of them RPBE), the mean absolute error was 0.41 eV (46% of the mean size) in rev-vdW-DF2, 0.50 (55%) in r²SCAN+rVV10, 0.35 (39%) in optB88-vdW and 0.16 (18%) in RPBE. On average rev-vdW-DF2 put the 7 from the gas 0.56 eV (77%) too low, the 5 splittings on the surface 0.29 eV (31%) too low and the 3 recombinations 0.28 eV (22%) too high. In rev-vdW-DF2, 29 differences between them of over 0.2 eV (0.87 on average) were 58% off, and 86% had the right sign. So rev-vdW-DF2 missed our pass mark (0.2 eV and 25%, with differences under 50% off and 85% right in sign). RPBE met it. Trends between faces are barely tested. No measured case had a halogen, a precursor or a large ligand, or was on Mo or a silicide.", "A random 162 steps were searched again on PET-MAD alone, about three times as hard and from another seed. In rev-vdW-DF2 its top was over 0.1 eV lower (about 14% of a typical barrier) in 24, and that much higher in 11. Only 10 of the lower ones were converged saddles that lead to the products, and those were at most 0.5 eV lower.", "As a test of the program alone, VASP made r²SCAN+rVV10 single points on the same structures for 1099 steps of smaller fragments without spin. Its barriers differed from our DFT code's by a mean 0.004 eV (0.6% of their mean size), and by at most 0.03."], "outcome": "The top is a saddle that was converged on DFT's forces, with a negative curvature along its mode. DFT relaxations from its two sides gave the structures before and after it. Those could stop at 0.05 eV/Å, so either may be a shelf and no true minimum.", "top_above_the_reactants_eV": {"rev-vdW-DF2": -0.03, "r²SCAN+rVV10": -0.04, "optB88-vdW": -0.03, "RPBE": 0.06, "range": "0.10 eV, of values near zero (0.01 eV without RPBE)"}, "reaction_energy_eV": {"rev-vdW-DF2": -1.46, "r²SCAN+rVV10": -1.57, "optB88-vdW": -1.46, "RPBE": -1.54, "range": "0.11 eV, 7% of their mean size (0.11 eV without RPBE)", "signs": "agree"}, "rates": {"about": "By transition-state theory, at kT/h over the highest in free energy of the top and the two sides, with no tunnelling, diffusion or count of equivalent paths. Where two fragments meet, a constant is per site, and is to be multiplied by both coverages. The adsorbate's atoms vibrate harmonically on a rigid slab, with imaginary modes and those under 50 cm⁻¹ raised to that, which understates the entropy of what is loosely bound.", "°C": [200, 300, 400], "forward": {"rev-vdW-DF2_zero_point_change_to_the_top_eV": 0.01, "rev-vdW-DF2_prefactor_over_the_top_at_300_°C_per_s": "4.8e+11", "log10_rate_constant_per_s": {"rev-vdW-DF2": [11.9, 11.8, 11.8], "r²SCAN+rVV10": [12.0, 11.9, 11.9], "optB88-vdW": [11.9, 11.8, 11.8], "RPBE": [10.9, 11.0, 11.1], "range": [1.1, 0.9, 0.8], "range_without_RPBE": [0.1, 0.1, 0.1]}}, "backward": {"rev-vdW-DF2_zero_point_change_to_the_top_eV": -0.11, "rev-vdW-DF2_prefactor_over_the_top_at_300_°C_per_s": "5.3e+12", "log10_rate_constant_per_s": {"rev-vdW-DF2": [-1.4, 1.1, 2.8], "r²SCAN+rVV10": [-2.4, 0.2, 2.1], "optB88-vdW": [-1.3, 1.1, 2.9], "RPBE": [-3.2, -0.4, 1.6], "range": [1.9, 1.5, 1.3], "range_without_RPBE": [1.1, 0.9, 0.8]}}}, "in_rev-vdW-DF2": {"apart": {"HCl*": "no bond to the slab", "O*": "O to 3 Al", "Cl*": "Cl to 2 Al", "OH*": "O to 2 Al"}, "along_the_path": {"before": {"eV_against_the_top_on_the_structures_mesh": -0.01, "parting_Cl1–H2_Å": 1.33, "forming_H2–O3_Å": 1.81, "bonded": "O to 3 Al"}, "top": {"eV_against_the_top_on_the_structures_mesh": 0.0, "parting_Cl1–H2_Å": 1.38, "forming_H2–O3_Å": 1.57, "bonded": "Cl to 1 Al; O to 3 Al"}, "after": {"eV_against_the_top_on_the_structures_mesh": -0.99, "parting_Cl1–H2_Å": 2.31, "forming_H2–O3_Å": 0.99, "bonded": "Cl to 1 Al; O to 2 Al"}}, "at_the_top": {"bonds_to_the_slab_Å": {"Cl1–Al(s)": [2.76], "O3–Al(s)": [1.89, 1.9, 1.96]}, "own_bonds_Å": {"Cl1–H2": 1.38}, "bader_charge_e": -1.81, "bader_charges_e": {"Cl1": -0.5, "H2": 0.41, "O3": -1.72}, "work_function_eV": {"clean": 3.87, "with_it": 3.97}, "largest_move_of_a_slab_atom_Å": 0.47, "wavenumbers_cm-1": "57i 44 77 273 376 409 674 694 1856", "structure_Å": "Cl1 0.00 0.00 2.73; H2 0.40 1.17 2.12; O3 0.61 1.93 0.76; Al(s) 0.14 0.19 -0.02; Al(s) -0.88 2.78 -0.04; Al(s) 1.85 3.07 -0.09"}}, "notes": ["In r²SCAN+rVV10 the top lies below the reactants or the products, so the barrier is only the rise to the higher of those."], "run_times": ["a search for a fragment's poses with the learned potential PET-MAD (92 atoms): 167 s on 16 vCPUs (AMD EPYC).", "a search for a step's saddles with the learned potential PET-MAD (93 atoms): 2,006 s on 16 vCPUs (Intel Xeon).", "rev-vdW-DF2 search for a saddle and its ends in our DFT code, with the learned potential PET-MAD choosing the steps (93 atoms): 839 s on 16 vCPUs (Intel Xeon).", "rev-vdW-DF2 relaxation of a slab in our DFT code (90 atoms): 31 s on 16 vCPUs (AMD EPYC).", "rev-vdW-DF2 single point on a slab in our DFT code, with a search for lower electronic states, 3 runs (90 to 93 atoms): 43 to 650 s each on 16 vCPUs (AMD EPYC, Intel Xeon).", "r²SCAN+rVV10 single point on a slab in our DFT code, with a search for lower electronic states, 2 runs (90 to 93 atoms): 130 to 135 s each on 16 vCPUs (AMD EPYC).", "optB88-vdW single point on a slab in our DFT code, with a search for lower electronic states, 2 runs (90 to 93 atoms): 32 to 80 s each on 16 vCPUs (AMD EPYC).", "RPBE single point on a slab in our DFT code, with a search for lower electronic states, 2 runs (90 to 93 atoms): 42 to 45 s each on 16 vCPUs (AMD EPYC, Intel Xeon).", "searches for saddles and their ends with a learned potential, and not DFT (93 atoms): 14 s on one shared H100.", "rev-vdW-DF2 force constants of an adsorbate by finite differences in our DFT code (93 atoms): 683 s on 16 vCPUs (Intel Xeon)."]}